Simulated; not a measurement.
{"formula": "ScAg3In", "space_group": "Cmcm", "property": "plasma frequency and Fermi velocity", "method": {"name": "r²SCAN", "program": "The DFT code and BoltzTraP2 26.3.1", "known_error": "In our tests on 28 metals, its plasma frequencies missed the measured ones by 13% in the median and were mostly too high, most of all in the magnets Fe and FeSn, at 1.7 and 2.6 times the measured."}, "notes": ["BoltzTraP2 interpolated the bands from 497 irreducible k-points. The sums over the Fermi surface are at 300 K, without spin–orbit coupling. The plasma frequency is Drude's, unscreened. All electrons are taken to have one mean free path λ, which isn't calculated. Correlations that make electrons heavier are left out."], "structure": {"cell": {"a": 4.895, "b": 15.654, "c": 4.891}, "sites": [["Sc", "4c", 0, 0.1464, 0.25], ["Ag", "4c", 0, 0.5454, 0.25], ["Ag", "4c", 0, 0.7507, 0.25], ["Ag", "4c", 0, 0.9525, 0.25], ["In", "4c", 0, 0.3512, 0.25]], "relaxed_in": "r²SCAN", "starting_structure": "a calculated one from the Alexandria database"}, "values": {"plasma_frequency_eV": 3.93, "rms_fermi_velocity_1e5_m_per_s": 6.54, "resistivity_times_mean_free_path_1e-16_ohm_m2": 22.2, "lowest_plasma_frequency_eV": 2.58, "highest_plasma_frequency_eV": 5.03, "resistivity_times_mean_free_path_along_best_axis_1e-16_ohm_m2": 15.1, "resistivity_times_mean_free_path_along_worst_axis_1e-16_ohm_m2": 46.6}, "ground_state": {"method": "r²SCAN", "program": "dft", "energy_above_hull_meV_per_atom": 33, "magnetic_order": "none"}, "notes_on_the_results": {"notes": ["The plasma frequency is 5.03 eV along a, 3.80 along c and 2.58 along b, with a root mean square of 3.93. On their own k-mesh, these sums have 0.26 states per eV and atom at the Fermi level.", "The resistivity times λ is 15.1 × 10⁻¹⁶ Ω m² along a, 21.2 along c and 46.6 along b, with a harmonic mean of 22.2."]}, "run_times": {"this_property": ["r²SCAN single point with band energies, 5 runs (10 atoms, 240 k-points): from 10 s (bands at 84 k-points) to 23 s (bands at 320 k-points) on 16 vCPUs (AMD EPYC), summing to 81 s.", "BoltzTraP2, band interpolation and Boltzmann transport, 3 runs (10 atoms, 6 bands): from 6 s (84 irreducible k-points) to 7 s (190 irreducible k-points) on 4 vCPUs (AMD EPYC), summing to 19 s.", "Together these used 23 vCPU-minutes."]}}